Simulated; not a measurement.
{"formula": "Ba2La3Si7", "space_group": "P-62m", "property": "orbital make-up of the electronic states", "method": {"name": "r²SCAN, with Löwdin's projections of the states", "program": "our DFT code", "known_error": "In our tests on 61 crystals, our DFT code and VASP agreed within 0.05 eV on a centre and 1 point on a share nine times in ten, but another choice of orbitals often changes a share by 10 to 60% of itself, and typically moves a centre by 0.1 eV, or by 0.3 for an early metal's d and 0.7 for a metal's p."}, "notes": ["Our DFT code projects the states on free atoms' orbitals, made orthogonal by Löwdin's method, and our own script averages over energy, so counts and shares are approximate.", "A shell's centre is the mean energy of the middle 80% of its filled states, over all its element's atoms, and its marks are the means around their 10% and 90% points. Its count includes its share of the bonds, so a formally empty shell has one too.", "Energies are from the Fermi level, and states are counted down to −12 eV, or −17 for Ba 5p, La 5d and Si 3p. A shell may have gaps between its marks, so its centre is a mean and needn't be a level. Weight in a distant band can pull a mark far out, and the centre too.", "Densities of states are of both spins, and are converged to about 5%, except beside narrow peaks and in dips. Those at the Fermi level are averaged over about 0.1 eV, so beside a steep edge they take in its tail.", "The rest of the states lies in shells that aren't named, such as most elements' outer s, or in no orbital, as between the atoms. Most metals' empty p shells aren't projected on, so their neighbours' counts and shares take in part of that weight.", "The empty d shell of Ba is projected on for the shares, and not for the counts.", "The d shells of Ba and La are wide enough to take in part of the neighbours' states, so their weight in the filled states and at the Fermi level can be too high.", "The f shell of La is empty in the free atom, so its count is mixed in from other states, and its weight in the filled states and at the Fermi level depends much on the projection.", "These states are calculated without spin–orbit coupling, which would split Ba 5p."], "values": {"filled_shells": {"Ba 5p": {"electrons_per_atom": 5.9, "centre_eV": -13.69, "lower_mark_eV": -13.8, "upper_mark_eV": -13.0}, "La 5d": {"electrons_per_atom": 2.3, "centre_eV": -2.35, "lower_mark_eV": -7.9, "upper_mark_eV": -0.3}, "La 4f": {"electrons_per_atom": 0.2, "centre_eV": -1.76, "lower_mark_eV": -5.8, "upper_mark_eV": -0.1}, "Si 3p": {"electrons_per_atom": 3.0, "centre_eV": -3.03, "lower_mark_eV": -7.4, "upper_mark_eV": -1.0}}, "states_at_the_fermi_level_per_eV_per_atom": 0.52, "mean_states_per_eV_per_atom_in_ranges_from_the_fermi_level": {"−1.5 to 0 eV": 0.48, "−0.3 to 0 eV": 0.51, "0 to 0.3 eV": 0.49, "0 to 1.5 eV": 0.59}, "shares_at_the_fermi_level_percent": {"La 5d": 37, "Si 3p": 24, "Ba 5d": 19, "La 4f": 4, "the rest": 15}, "states_at_the_fermi_level_per_eV_per_atom_of_its_element": {"Ba 5d": 0.6, "La 5d": 0.77, "La 4f": 0.093, "Si 3p": 0.21}}, "structure": {"cell": {"a": 9.318, "c": 4.158}, "sites": [["Ba", "2c", "1/3", "2/3", 0], ["La", "3g", 0.253, 0, 0.5], ["Si", "1a", 0, 0, 0], ["Si", "3f", 0.7383, 0, 0], ["Si", "3g", 0.5978, 0, 0.5]], "relaxed_in": "r²SCAN", "starting_structure": "a calculated one, made by putting other elements into a structure from the Materials Project or the Crystallography Open Database and relaxing it with the learned potential PET-OMat"}, "ground_state": {"method": "r²SCAN", "program": "our DFT code", "energy_above_hull_meV_per_atom": 14, "magnetic_order": "none"}, "notes_on_the_results": {"notes": ["Within 1.5 eV of the Fermi level the density of states, per eV and atom and averaged over about 0.1 eV, is highest (0.97) at −1.05 eV. It stays above half of that from −1.28 to −0.88 eV. Within 1.5 eV of the Fermi level it is lowest (0.23) at −0.65 eV."]}, "run_times": {"this_property": ["Our DFT code, r²SCAN single point with density of states, 2 runs (12 atoms, 225 k-points, 1,024-point k-mesh for the density of states): 27 to 28 s each on 16 vCPUs (AMD EPYC).", "Of these, the runs added for the analysis of the shells (methods run: r²SCAN) used 7.2 vCPU-minutes.", "Of these, the runs added for the analysis of the Fermi level (methods run: r²SCAN) used 7.5 vCPU-minutes.", "A calculation may also rest on runs that weren't added for it."]}}